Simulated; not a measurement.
{"formula": "MoO(PO4)", "space_group": "Pnma", "property": "refractive index and optical absorption", "method": {"name": "r²SCAN+U by independent particles, moved to HSE06's gap, without excitons, local fields, phonons or spin–orbit coupling", "program": "dft", "known_error": "We have no test on magnets, and in our tests on 54 other crystals with direct gaps over 1.2 eV, it missed the refractive index measured below the gap by 3% on average."}, "notes": ["In a magnet one shift for all transitions is crude, and those within an ion's own shell, which colour many such crystals, are missing.", "The onsets share the error of HSE06's gap. In our one test on a magnet of a 4d or 5d metal HSE06's gap was about 2 eV wider than the measured one, and in 44 magnetic insulators of 3d metals it missed by 0.7 eV on average.", "Coordinates of k are in the reciprocal axes of the conventional cell.", "The remaining notes are on the crystal's structure and ground state.", "The gap in r²SCAN+U may be too narrow, but a U on Mo or W can also open a gap in a crystal that is really a metal.", "r²SCAN+U can choose the wrong magnetic order, or give one to a crystal that really has none.", "A U can give moments to a compound with one d electron that really has none, as it does the metal SrVO₃, and VO₂, whose ions really pair."], "caution": "Some of these results are doubtful; see the notes after them.", "values": {"refractive_index_at_long_wavelengths": 1.97, "electronic_permittivity": 3.87, "refractive_index_at_589_nm": 2.04, "refractive_index_at_589_nm_by_polarisation": {"along a": 2.17, "along b": 2.0, "along c": 1.94}, "birefringence_at_long_wavelengths": 0.204, "birefringence_at_589_nm": 0.233, "abbe_number": null, "onset_of_direct_absorption_at_1_per_μm_eV": 2.92, "onset_above_band_gap_eV": 0.66, "onset_of_direct_absorption_at_10_per_μm_eV": 3.76, "direct_absorption_at_589_nm_per_μm": 0, "efficiency_of_an_ideal_solar_cell_0.5_μm_thick_by_direct_absorption_percent": 7.3}, "structure": {"cell": {"a": 7.632, "b": 6.366, "c": 7.38}, "sites": [["Mo", "4c", 0.1717, 0.25, 0.227], ["P", "4c", 0.3765, 0.25, 0.6204], ["O", "4c", 0.0474, 0.25, 0.9901], ["O", "4c", 0.2182, 0.25, 0.4933], ["O", "4c", 0.3871, 0.25, 0.1719], ["O", "8d", 0.1289, 0.5581, 0.2456]], "relaxed_in": "r²SCAN+U (U = 2.7 eV on Mo)", "starting_structure": "a calculated one from the Alexandria database"}, "ground_state": {"method": "r²SCAN+U", "program": "dft", "energy_above_hull_meV_per_atom": 8, "magnetic_order": "antiferromagnetic"}, "notes_on_the_results": {"notes": ["Every transition is moved up by 0.45 eV, which makes the least direct gap 2.33 eV, as in HSE06. The band gap in HSE06 is 2.26 eV, and without phonons nothing is absorbed between the two.", "The transition across r²SCAN+U's least direct gap, at the zone-boundary point k = (0, 0.5, 0.5), is weak: its Kane energy 2|p|²/m is 0.02 eV, as a mean over polarisations (0.05 along a, 0.00 along b and 0.00 along c). The first transition at that point whose mean Kane energy is 1 eV or more lies 1.76 eV higher.", "Direct absorption that is under 1 per μm, but can still matter in a thick piece, begins at the least direct gap of 2.33 eV.", "Some polarisation reaches 1 per μm at 2.55 eV, and at 3.20 eV all of them do, a spread of 0.65 eV. By axis, it is first reached at 2.55 eV along a, 2.91 eV along b and 3.20 eV along c. In between, the strongest absorption falls back to 1.5 per μm, at 2.90 eV.", "Up to 9 eV, the mean ε₂, smoothed by 0.1 eV, has peaks of 3.1 at 4.8 eV, 3.9 at 5.4 eV and 3.3 at 6.7 eV.", "The mean index rises by 0.0739 from 656 to 486 nm, for an Abbe number of 14.1, which doesn't count, since the crystal absorbs at or near those wavelengths.", "Sunlight (AM1.5G) offers 9.6 mA/cm² above the band gap of 2.26 eV, of which a film 500 nm thick on a mirror, with no reflection at its front, absorbs 4.1 by direct transitions. With only the radiative loss of a perfect absorber with that gap, a film's efficiency would be 7.3%.", "HSE06 can hold up moments and open a false gap in a compound of a 4d or 5d metal that is really a metal, as many ruthenates and molybdates are.", "The remaining notes are on the crystal's structure and ground state.", "The crystal lies 8 meV per atom above another structure of this formula, one from the Materials Project in space group P4/n."]}, "run_times": {"this_property": ["HSE06 single point with band energies, 2 runs (28 atoms, 36 k-points, bands at 8 k-points, spin-polarised): 89 to 95 s each on 16 vCPUs (AMD EPYC).", "PBEsol+U single point, 2 runs (28 atoms, 8 k-points, spin-polarised): 13 to 14 s each on 4 vCPUs (AMD EPYC).", "PBEsol+U search for the lowest filling of the orbitals (28 atoms, 8 k-points, spin-polarised, light settings): 63 s on 4 vCPUs (AMD EPYC).", "r²SCAN+U single point with independent-particle optics (28 atoms, 120 k-points, 60-point k-mesh for the optics, 198 bands, k·p interpolation between the k-points, spin-polarised): 94 s on 16 vCPUs (AMD EPYC).", "r²SCAN+U single point with independent-particle optics (28 atoms, 120 k-points, 1 k-point for the optics, 59 empty bands, spin-polarised): 71 s on 16 vCPUs (AMD EPYC).", "Together these used 99 vCPU-minutes."]}}